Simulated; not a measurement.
{"formula": "Sc2Ru12P7", "space_group": "P-6", "property": "orbital make-up of the electronic states", "method": {"name": "r²SCAN, with Löwdin's projections of the states", "program": "our DFT code", "known_error": "In our tests on 61 crystals, our DFT code and VASP agreed within 0.05 eV on a centre and 1 point on a share nine times in ten, but another choice of orbitals often changes a share by 10 to 60% of itself, and typically moves a centre by 0.1 eV, or by 0.3 for an early metal's d and 0.7 for a metal's p."}, "notes": ["Our DFT code projects the states on free atoms' orbitals, made orthogonal by Löwdin's method, and our own script averages over energy, so counts and shares are approximate.", "A shell's centre is the mean energy of the middle 80% of its filled states, over all its element's atoms, and its marks are the means around their 10% and 90% points. Its count includes its share of the bonds, so a formally empty shell has one too.", "Energies are from the Fermi level, and states are counted down to −12 eV, or −17 for Sc 3d and P 3p. A shell may have gaps between its marks, so its centre is a mean and needn't be a level. Weight in a distant band can pull a mark far out, and the centre too.", "Densities of states are of both spins, and are converged to about 5%, except beside narrow peaks and in dips. Those at the Fermi level are averaged over about 0.1 eV, so beside a steep edge they take in its tail.", "The rest of the states lies in shells that aren't named, such as most elements' outer s, or in no orbital, as between the atoms. Most metals' empty p shells aren't projected on, so their neighbours' counts and shares take in part of that weight.", "The d shell of Sc is wide enough to take in part of the neighbours' states, so its weight in the filled states and at the Fermi level can be too high."], "values": {"filled_shells": {"Sc 3d": {"electrons_per_atom": 1.8, "centre_eV": -2.15, "lower_mark_eV": -6.9, "upper_mark_eV": -0.3}, "Ru 4d": {"electrons_per_atom": 7.3, "centre_eV": -2.79, "lower_mark_eV": -6.0, "upper_mark_eV": -0.6}, "P 3p": {"electrons_per_atom": 3.4, "centre_eV": -5.29, "lower_mark_eV": -6.9, "upper_mark_eV": -2.1}}, "states_at_the_fermi_level_per_eV_per_atom": 0.48, "mean_states_per_eV_per_atom_in_ranges_from_the_fermi_level": {"−1.5 to 0 eV": 0.98, "−0.3 to 0 eV": 0.67, "0 to 0.3 eV": 0.28, "0 to 1.5 eV": 0.47}, "shares_at_the_fermi_level_percent": {"Ru 4d": 72, "P 3p": 9, "Sc 3d": 9, "the rest": 9}, "states_at_the_fermi_level_per_eV_per_atom_of_its_element": {"Sc 3d": 0.45, "Ru 4d": 0.6, "P 3p": 0.14}}, "structure": {"cell": {"a": 9.29, "c": 3.889}, "sites": [["Sc", "1a", 0, 0, 0], ["Sc", "1d", "1/3", "2/3", 0.5], ["Ru", "3j", 0.0933, 0.4016, 0], ["Ru", "3j", 0.3927, 0.2241, 0], ["Ru", "3k", 0.0594, 0.7791, 0.5], ["Ru", "3k", 0.5445, 0.1254, 0.5], ["P", "1e", "2/3", "1/3", 0], ["P", "3j", 0.0941, 0.643, 0], ["P", "3k", 0.2642, 0.0511, 0.5]], "relaxed_in": "r²SCAN", "starting_structure": "a calculated one from the Materials Project"}, "ground_state": {"method": "r²SCAN", "program": "our DFT code", "energy_above_hull_meV_per_atom": 0, "magnetic_order": "none"}, "notes_on_the_results": {"notes": ["Within 1.5 eV of the Fermi level the density of states, per eV and atom and averaged over about 0.1 eV, is highest (1.24) at the lower end of that range. Within 1.5 eV of the Fermi level it is lowest (0.16) at +0.35 eV."]}, "run_times": {"this_property": ["Our DFT code, r²SCAN single point with density of states (21 atoms, 225 k-points, 1,088-point k-mesh for the density of states): 73 s on 16 vCPUs (AMD EPYC)."]}}